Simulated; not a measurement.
{"property": "adsorption energy", "adsorbate": "Ru(C6H6)(chd)", "adsorbate_name": "(benzene)(1,3-cyclohexadiene)ruthenium", "adsorbate_formula": "C12H14Ru", "surface": "bare Cu₂O(111)", "series": ["Adsorption of compounds of Ru on bare Cu₂O(111), changing the ligands", "Adsorption of Ru(C6H6)(chd) on bare oxides, changing the oxide"], "definition": "The energy of the slab with one adsorbate, less those of the relaxed clean slab and the free adsorbate, so that a negative one means binding. It has no zero-point, thermal or spin–orbit term.", "method": "Plane-wave PAW DFT, with a dipole correction and Gaussian smearing of 0.01 eV, extrapolated to none. r²SCAN+rVV10 relaxed the slabs at a cutoff of 570 eV with the Γ point. rev-vdW-DF2, RPBE-D3, HSE06-D3 and ωB97M-V are self-consistent single points on those structures, at 510 eV (570 for ωB97M-V). D3 is the dftd3 library's, with zero damping for RPBE and Becke–Johnson damping for HSE06. The free adsorbate is in a box, at Γ, relaxed from a conformer that the learned potential OrbMol chose. The DFT code's cutoffs are the middle of a smooth edge, and its single points have its search for lower electronic states. The slab's runs have no spin, and that with the adsorbate was tested for a magnetic state.", "slab": "The slab was cut from the bulk crystal, with 4 trilayers, of which the lowest 2 are held. Its back is bare and relaxed. Its cell has 32 O and 64 Cu, and one adsorbate on one side, which is 0.81 per nm².", "search": "The learned potential PET-MAD with D3 and another learned potential proposed poses from 240 starts and 48 further moves. DFT took a few steps in 14 trials, and went on to relax 3. The search was for the whole molecule, and didn't look for its reactions, whose products may lie much lower. A further search with PET-MAD, from 80 more starts, let the molecule's ligands slip on its metal, and DFT's trials include its best whole poses. Starts were put in contact, so a barrier may lie between the gas and a structure here.", "known_errors": "Against 25 measured energies of small molecules on bare MgO, TiO₂ and ZnO, r²SCAN+rVV10 passed our check. It missed them by 0.12 eV on average (20% of their mean), always binding too strongly, and changes between like cases by 0.08 eV (23%). The other methods' errors in the energies were 9% in rev-vdW-DF2, 17% in RPBE-D3, 24% in HSE06-D3 and 19% in ωB97M-V. None of those adsorbates had Ru, so this case counts as unchecked. In 76 adsorptions of molecules on silicon and, less often, its oxide and nitride, mostly weak ones, the mean differences from our values corrected to CCSD(T) were 8% (0.05 eV) for r²SCAN+rVV10, 10% for rev-vdW-DF2, 12% for ωB97M-V, 15% for RPBE-D3 and 17% for HSE06-D3. In 70 random cases, two searches that were at least as thorough as this one differed by over 0.05 eV in five (by up to 1.2 eV, or about 50%), and in a sixth only one of them found a minimum with the molecule whole. So a lower structure is missed in a few per cent or more. In 25 cases, 1.3 to 2 times the area moved the energy by 0.02 eV on average (1%), and 0.19 at most. In 27 cases on nine crystalline faces, a slab half as thick again moved it by 0.01 eV on average (1%) and 0.08 at most, but on rutile TiO₂(110) the thickness moved it by up to 0.3 eV (12%).", "notes": ["A ligand has slipped or loosened, so that 6 of the molecule's 10 Ru–C bonds are still near a normal length.", "This is the stoichiometric face, whose singly bonded Cu have sunk sideways, 1.6 Å from their sites, and move easily. A face without them may be more stable, and wasn't tried.", "The energies here count from a higher, metastable form."], "doubts": ["Some of these results are doubtful; see the notes after them."], "adsorption_energy_eV": {"r²SCAN+rVV10": -2.12, "rev-vdW-DF2": -1.63, "RPBE-D3": -2.39, "HSE06-D3": -2.04, "ωB97M-V": -1.64}, "agreement": "The 5 functionals agree on the sign. They span 0.76 eV, or 36% of r²SCAN+rVV10's value.", "in_r²SCAN+rVV10": {"geometry": {"about": "A bond here is a distance within 0.4 Å of the sum of two covalent radii, or 0.3 Å with H.", "binding": "3 of its C are each bonded to 1 Cu of the surface; its Ru is bonded to 1 Cu and 1 O of the surface. Within the adsorbate 4 Ru–C bonds opened.", "bonds_to_the_surface": {"adsorbate C (which had bonds to 2 C, 1 H and 1 Ru) to surface Cu (which had bonds to 1 O)": {"ang": [2.0, 2.06, 2.11], "bond_index_ICOBI": [0.4, 0.24, 0.28]}, "adsorbate Ru (which had bonds to 10 C) to surface Cu (which had bonds to 1 O)": {"ang": [2.72], "bond_index_ICOBI": [0.25]}, "adsorbate Ru (which had bonds to 10 C) to surface O (which had bonds to 3 Cu)": {"ang": [2.13], "bond_index_ICOBI": [0.34]}}, "height_of_its_lowest_C_over_the_outermost_O_ang": 1.35, "its_most_changed_bonds_free_and_adsorbed_ang": {"Ru–C": [[2.213, 4.006], [2.214, 3.942], [2.24, 3.249], [2.211, 3.195]], "C–C": [[1.42, 1.366], [1.419, 1.462], [1.418, 1.44], [1.433, 1.454]], "C–H": [[1.088, 1.103], [1.083, 1.091], [1.093, 1.1], [1.082, 1.087]]}, "largest_move_in_the_slab_but_for_H_ang": {"Cu": 1.81}, "shortest_distance_to_its_periodic_images_ang": 3.05}, "parts_of_the_energy_eV": {"straining_the_slab": 0.88, "straining_the_adsorbate": 3.3, "between_its_periodic_images_without_the_slab": -0.02, "joining_the_two_in_those_shapes": -6.28}, "rVV10's_term_within_the_whole_eV": -0.91, "bader_charges_e": {"net_on_the_adsorbate's_atoms": 0.15, "at_its_closest_bonds_before_and_after": {"adsorbate Ru (which had bonds to 10 C)": [0.68, 0.69], "surface O (which had bonds to 3 Cu)": [-1.08, -1.12], "adsorbate C (which had bonds to 2 C, 1 H and 1 Ru)": [-0.11, -0.2], "surface Cu (which had bonds to 1 O)": [0.32, 0.4]}}, "dipole_of_the_free_adsorbate_debye": 1.5, "shift_of_the_vacuum_level_on_adsorption_eV": -1.06, "other_relaxed_structures": [{"binding": "Its Ru is bonded to 2 Cu and 1 O of the surface; 3 of its C are each bonded to 1 Cu of the surface. Within the adsorbate 4 Ru–C bonds opened.", "closest_bonds": ["adsorbate Ru (which had bonds to 10 C) to surface Cu (which had bonds to 1 O), 2.59 Å", "adsorbate Ru (which had bonds to 10 C) to surface Cu (which had bonds to 2 O), 2.61 Å"], "energy_from_the_same_zero_eV": -1.65}, {"binding": "2 of its C are each bonded to 1 Cu of the surface.", "closest_bonds": ["adsorbate C (which had bonds to 2 C, 1 H and 1 Ru) to surface Cu (which had bonds to 1 O), 2.10 Å", "adsorbate C (which had bonds to 2 C, 1 H and 1 Ru) to surface Cu (which had bonds to 1 O), 2.19 Å"], "energy_from_the_same_zero_eV": -1.42}], "structure": {"about": "In Å, from the slab's nearest atom, with z along the outward normal.", "cell_ang": [[11.965, 0.0, 0.0], [-5.982, 10.362, 0.0], [0.0, 0.0, 30.0]], "adsorbate": ["Ru -1.28 -1.44 1.92", "C -1.43 -3.44 2.75", "C -1.65 -4.66 1.97", "C -2.95 -5.06 1.64", "C -4.07 -4.22 1.97", "C -3.88 -3.10 2.73", "C -2.59 -2.70 3.18", "H -0.56 -3.51 3.39", "H -0.86 -5.40 1.98", "H -3.16 -6.10 1.38", "H -5.07 -4.56 1.73", "H -4.75 -2.53 3.06", "H -2.57 -2.17 4.13", "C -1.00 1.35 3.03", "C 0.44 1.37 2.54", "C 0.77 0.05 1.84", "C 0.64 -1.10 2.72", "C -0.33 -1.00 3.75", "C -1.36 -0.03 3.52", "H -1.15 2.07 3.84", "H -1.67 1.65 2.21", "H 0.61 2.23 1.89", "H 1.12 1.46 3.40", "H 1.73 0.05 1.30", "H 1.37 -1.90 2.71", "H -0.40 -1.75 4.53", "H -2.25 -0.09 4.14"], "nearest_atoms_of_the_slab": ["Cu 0.00 0.00 0.00", "Cu -1.96 -4.68 -0.12", "O 0.28 3.42 0.17", "O -2.52 -1.87 0.26", "O 0.65 -6.49 0.43", "Cu -5.89 -5.27 -0.49", "O 3.71 -1.18 0.34", "Cu -4.12 -7.48 -0.55", "Cu -0.90 -2.39 -0.51", "Cu 3.76 0.47 -0.40", "Cu -1.22 2.57 -0.32", "Cu -4.14 -2.59 -0.23", "O -5.69 -3.46 -0.74", "Cu 2.32 -2.06 -0.41", "Cu 0.76 -4.86 -0.35", "Cu -2.73 -0.14 -0.30", "Cu -0.81 -7.19 -0.37", "O -2.38 -8.09 -0.70", "O -2.75 1.64 -0.74", "O 0.38 0.41 -1.85", "O -2.59 -4.73 -1.92", "Cu -4.04 2.83 -0.24", "Cu -6.96 -2.24 -0.28", "O 0.81 -3.06 -0.73"]}}, "orbital_levels_from_the_vacuum_eV": {"about": "A thin slab's edges differ from a thick crystal's, and may be those of either face. An empty level within 1.2 eV of the vacuum is left out.", "r²SCAN+rVV10": {"clean_slab_over_the_whole_zone": {"highest_filled": -5.16, "lowest_empty": -4.29}, "free_adsorbate": {"highest_filled": -4.54}, "with_the_adsorbate_on_the_mesh": {"highest_filled": -4.09, "lowest_empty": -3.27, "shares_of_those_on_the_adsorbate": [0.06, 0.1]}}, "HSE06": {"clean_slab_over_the_whole_zone": {"highest_filled": -5.8, "lowest_empty": -3.76}, "free_adsorbate": {"highest_filled": -5.0}, "with_the_adsorbate_on_the_mesh": {"highest_filled": -4.68, "lowest_empty": -2.79, "shares_of_those_on_the_adsorbate": [0.1, 0.22]}}}, "notes_on_the_results": {"doubts": ["It counts as whole, but has 4 Ru–C bonds stretched by over 18%, and so has gone part of the way to a reaction."]}, "runs_below": "They are those on the slab with its adsorbate, and any that ran out of memory. The references' had like inputs, and are left out with their warnings. The first steps were stopped after six on purpose, which the DFT code can call a failure.", "run_times": ["relaxations with a learned potential, and not DFT (123 atoms): 40 s on one shared H100.", "search for poses with the learned potential PET-MAD-S 1.6.0 and D3, 2 runs (123 atoms): 1,930 to 2,745 s each on 16 vCPUs (AMD EPYC).", "r²SCAN+rVV10 first steps from several poses in the DFT code, 4 runs (123 atoms): 338 to 687 s each on 8 vCPUs (AMD EPYC, Intel Xeon).", "r²SCAN+rVV10 relaxation, 4 runs (123 atoms): 363 to 1,546 s each on 8 vCPUs (Intel Xeon).", "run in the DFT code that needed more memory, 2 runs: 258 to 1,649 s each on 8 vCPUs (AMD EPYC, Intel Xeon).", "r²SCAN+rVV10 single point (123 atoms): 707 s on 16 vCPUs (Intel Xeon).", "r²SCAN+rVV10 single point, 2 runs (123 atoms): 597 to 1,095 s each on 8 vCPUs (AMD EPYC, Intel Xeon).", "rev-vdW-DF2 and RPBE single points (123 atoms): 140 s on 8 vCPUs (Intel Xeon).", "HSE06 single point (123 atoms): 827 s on 8 vCPUs (Intel Xeon).", "ωB97M-V single point (123 atoms): 1,506 s on 16 vCPUs (AMD EPYC)."]}